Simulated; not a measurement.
{"formula": "ZrTiMoCu", "space_group": "F-43m", "property": "orbital make-up of the electronic states", "method": {"name": "r²SCAN, with Löwdin's projections of the states", "program": "our DFT code", "known_error": "In our tests on 61 crystals, our DFT code and VASP agreed within 0.05 eV on a centre and 1 point on a share nine times in ten, but another choice of orbitals often changes a share by 10 to 60% of itself, and typically moves a centre by 0.1 eV, or by 0.3 for an early metal's d and 0.7 for a metal's p."}, "notes": ["Our DFT code projects the states on free atoms' orbitals, made orthogonal by Löwdin's method, and our own script averages over energy, so counts and shares are approximate.", "A shell's centre is the mean energy of the middle 80% of its filled states, over all its element's atoms, and its marks are the means around their 10% and 90% points. Its count includes its share of the bonds, so a formally empty shell has one too.", "Energies are from the Fermi level, and states are counted down to −12 eV, or −17 for Zr 4d, Ti 3d and Mo 4d. A shell may have gaps between its marks, so its centre is a mean and needn't be a level. Weight in a distant band can pull a mark far out, and the centre too.", "Densities of states are of both spins, and are converged to about 5%, except beside narrow peaks and in dips. Those at the Fermi level are averaged over about 0.1 eV, so beside a steep edge they take in its tail.", "The rest of the states lies in shells that aren't named, such as most elements' outer s, or in no orbital, as between the atoms. Most metals' empty p shells aren't projected on, so their neighbours' counts and shares take in part of that weight."], "structure": {"cell": {"a": 6.403}, "sites": [["Zr", "4a", 0, 0, 0], ["Ti", "4b", 0.5, 0.5, 0.5], ["Mo", "4c", 0.25, 0.25, 0.25], ["Cu", "4d", 0.75, 0.75, 0.75]], "relaxed_in": "r²SCAN", "starting_structure": "a calculated one from the Alexandria database"}, "values": {"filled_shells": {"Zr 4d": {"electrons_per_atom": 3.2, "centre_eV": -2.23, "lower_mark_eV": -4.2, "upper_mark_eV": -0.6}, "Ti 3d": {"electrons_per_atom": 2.8, "centre_eV": -1.64, "lower_mark_eV": -3.8, "upper_mark_eV": -0.4}, "Mo 4d": {"electrons_per_atom": 5.7, "centre_eV": -1.68, "lower_mark_eV": -3.7, "upper_mark_eV": -0.8}, "Cu 3d": {"electrons_per_atom": 9.6, "centre_eV": -3.56, "lower_mark_eV": -4.0, "upper_mark_eV": -2.4}}, "states_at_the_fermi_level_per_eV_per_atom": 0.74, "mean_states_per_eV_per_atom_in_ranges_from_the_fermi_level": {"−1.5 to 0 eV": 1.24, "−0.3 to 0 eV": 0.5, "0 to 0.3 eV": 0.97, "0 to 1.5 eV": 0.86}, "shares_at_the_fermi_level_percent": {"Ti 3d": 32, "Zr 4d": 26, "Mo 4d": 17, "Cu 3d": 6, "the rest": 19}, "states_at_the_fermi_level_per_eV_per_atom_of_its_element": {"Zr 4d": 0.76, "Ti 3d": 0.96, "Mo 4d": 0.52, "Cu 3d": 0.17}}, "ground_state": {"method": "r²SCAN", "program": "our DFT code", "energy_above_hull_meV_per_atom": 92, "magnetic_order": "none"}, "notes_on_the_results": {"notes": ["Within 1.5 eV of the Fermi level the density of states, per eV and atom and averaged over about 0.1 eV, is highest (2.98) at −1.30 eV. It stays above half of that from −1.53 to −1.12 eV, which reaches beyond those 1.5 eV. Within 1.5 eV of the Fermi level it is lowest (0.20) at +0.95 eV."]}, "run_times": {"this_property": ["Our DFT code, r²SCAN single point with density of states (4 atoms, 10×10×10 k-mesh, 18×18×18 k-mesh for the density of states): 26 s on 4 vCPUs (AMD EPYC)."]}}